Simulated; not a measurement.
{"formula": "Mg3As2", "space_group": "Ia-3", "property": "spin–orbit splittings at the band edges", "method": {"name": "r²SCAN with spin–orbit coupling", "program": "dft", "known_error": "In our tests on 11 semiconductors with no atom heavier than tellurium, r²SCAN's split-off energies were typically 5% under the measured ones (in Carrier and Wei, arXiv:cond-mat/0403409), while its gaps are usually too narrow, and its spin splittings have had only one test against measurement (Sakano et al., arXiv:1205.3005)."}, "notes": ["The bands, and so the gap, were made self-consistent with spin–orbit coupling, with no atom moved.", "The crystal has an inversion, which with time reversal keeps every level twofold, so no band's spins are split.", "The remaining notes are on the crystal's structure and ground state.", "The gap in r²SCAN is typically 20 to 30% too narrow, by our tests."], "structure": {"cell": {"a": 12.362}, "sites": [["Mg", "48e", 0.105, 0.1357, 0.6295], ["As", "8a", 0, 0, 0], ["As", "24d", 0.2722, 0, 0.25]], "relaxed_in": "r²SCAN", "starting_structure": "a calculated one from the Materials Project"}, "values": {"r²SCAN_gap_without_the_coupling_eV": 1.86, "r²SCAN_gap_with_the_coupling_eV": 1.77, "valence_top_at": "Γ", "conduction_bottom_at": "Γ", "valence_split_off_energy_eV": 0.27, "valence_spin_splitting_meV": 0, "valence_spin_splitting_coefficient_α_eV_Å": 0, "conduction_spin_splitting_meV": 0, "conduction_spin_splitting_coefficient_α_eV_Å": 0}, "measured": ["Measured: band gap 2.6 eV (cubic)."], "ground_state": {"method": "r²SCAN", "program": "dft", "energy_above_hull_meV_per_atom": 0, "magnetic_order": "none"}, "notes_on_the_results": {"notes": ["Without the coupling, the valence edge at Γ is a threefold level. With it, the edge there is fourfold, counting spins, and a twofold level lies 267 meV lower, which is the split-off energy.", "Without the coupling, the conduction edge isn't a threefold level that lies clear of the other bands, so it gets no split-off energy."]}, "run_times": {"this_property": ["r²SCAN+SOC single point with band energies (40 atoms, 3×3×3 k-mesh, with a search for the band edges over many further k-points): 42 s on 16 vCPUs (AMD EPYC)."]}}